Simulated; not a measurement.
{"formula": "C12H11NO6", "space_group": "P-1", "property": "refractive index and optical absorption", "method": {"name": "r²SCAN+rVV10 by independent particles, moved to HSE06's gap, without excitons, local fields, phonons or spin–orbit coupling", "program": "dft", "known_error": "In our tests on three crystals of molecules or rare-gas atoms the refractive index was 6 to 9% too high, partly because their relaxed cells are denser than the measured ones."}, "notes": ["Local fields, which are strong in a molecule or a molecular ion, would lower the index most along its bonds, and can halve the birefringence, though they hardly changed a carbonate's.", "The onsets rest on HSE06's gap, which is too narrow in such crystals, and leave out excitons, which lower a real edge and so take back much of that error, or reverse it. In our two tests, that gap lay 0.3 and 0.4 eV above the measured edge of absorption.", "The remaining notes are on the crystal's structure and ground state.", "In a crystal of molecules, the gap in r²SCAN+rVV10 was typically 35 to 45% narrower than by G₀W₀ in our tests."], "values": {"refractive_index_at_long_wavelengths": 1.82, "electronic_permittivity": 3.37, "refractive_index_at_589_nm": 1.93, "refractive_index_at_589_nm_by_polarisation": {"at 36° from b": 1.56, "at 53° from c": 1.9, "at 41° from c": 2.34}, "birefringence_at_long_wavelengths": 0.555, "birefringence_at_589_nm": 0.783, "abbe_number": 7.5, "onset_of_direct_absorption_at_1_per_μm_eV": 3.16, "onset_above_band_gap_eV": 0.0, "onset_of_direct_absorption_at_10_per_μm_eV": 3.18, "direct_absorption_at_589_nm_per_μm": 0, "efficiency_of_an_ideal_solar_cell_0.5_μm_thick_by_direct_absorption_percent": 3.1}, "structure": {"cell": {"a": 7.671, "b": 7.648, "c": 10.717, "alpha": 88.02, "beta": 85.86, "gamma": 63.14}, "sites": [["C", "2i", 0.0454, 0.2109, 0.0076], ["C", "2i", 0.0533, 0.1559, 0.8826], ["C", "2i", 0.0967, 0.7374, 0.1936], ["C", "2i", 0.1029, 0.2131, 0.2994], ["C", "2i", 0.1191, 0.6218, 0.9457], ["C", "2i", 0.1527, 0.7502, 0.5497], ["C", "2i", 0.2135, 0.0887, 0.0772], ["C", "2i", 0.2432, 0.0824, 0.1998], ["C", "2i", 0.2555, 0.5716, 0.1447], ["C", "2i", 0.2691, 0.5117, 0.022], ["C", "2i", 0.3784, 0.2114, 0.5856], ["C", "2i", 0.4332, 0.9302, 0.2407], ["H", "2i", 0.0925, 0.6726, 0.4976], ["H", "2i", 0.0911, 0.7795, 0.2894], ["H", "2i", 0.1291, 0.5709, 0.8511], ["H", "2i", 0.1796, 0.027, 0.8461], ["H", "2i", 0.1761, 0.8577, 0.4914], ["H", "2i", 0.2765, 0.1476, 0.5882], ["H", "2i", 0.2896, 0.6472, 0.588], ["H", "2i", 0.3359, 0.9803, 0.0207], ["H", "2i", 0.3156, 0.3446, 0.641], ["H", "2i", 0.3925, 0.3794, 0.9875], ["H", "2i", 0.4143, 0.2394, 0.4895], ["O", "2i", 0.0157, 0.8596, 0.6518], ["O", "2i", 0.1019, 0.3631, 0.3331], ["O", "2i", 0.4135, 0.5288, 0.326], ["O", "2i", 0.4347, 0.1821, 0.8291], ["O", "2i", 0.4405, 0.9295, 0.365], ["O", "2i", 0.4708, 0.7109, 0.8065], ["N", "2i", 0.41, 0.4551, 0.2267]], "relaxed_in": "r²SCAN+rVV10", "starting_structure": "a measured one from the Crystallography Open Database"}, "ground_state": {"method": "r²SCAN+rVV10", "program": "dft", "energy_above_hull_meV_per_atom": 356, "magnetic_order": "none"}, "notes_on_the_results": {"notes": ["Every transition is moved up by 0.73 eV, which makes the least direct gap 3.16 eV, as in HSE06. That is also its band gap.", "The transition across r²SCAN+rVV10's least direct gap, at Γ, is allowed: its Kane energy 2|p|²/m is 1.31 eV, as a mean over polarisations.", "Some polarisation reaches 1 per μm at 3.16 eV, and at 3.85 eV all of them do, a spread of 0.68 eV. The first polarisation lies at 55° from c and the last at 30° from b, 89° apart.", "Up to 10 eV, the mean ε₂, smoothed by 0.1 eV, has 7 peaks, of which the lowest in energy and the most prominent are 6.0 at 3.4 eV, 1.6 at 4.6 eV, 1.8 at 5.2 eV and 2.2 at 7.2 eV.", "The mean indices, the absorption, its onsets and the efficiency are from n and k averaged over the three principal polarisations, whose permittivities are the eigenvalues of the complex tensor. The electronic permittivity is the mean of those eigenvalues in the static limit, and so needn't be the mean index squared.", "Sunlight (AM1.5G) offers 1.2 mA/cm² above the band gap of 3.16 eV, of which a film 500 nm thick on a mirror, with no reflection at its front, absorbs 1.2. With only the radiative loss of a perfect absorber with that gap, a film's efficiency would be 3.1%."]}, "run_times": {"this_property": ["HSE06 single point with band energies (60 atoms, 18 k-points, bands at 8 k-points): 38 s on 32 vCPUs (Intel Xeon).", "r²SCAN+rVV10 single point with independent-particle optics (60 atoms, 40 k-points, 240 bands, k·p interpolation between the k-points): 38 s on 16 vCPUs (AMD EPYC).", "r²SCAN+rVV10 single point with independent-particle optics (60 atoms, 40 k-points, 1 k-point for the optics, 77 empty bands): 48 s on 16 vCPUs (Intel Xeon).", "Together these used 43 vCPU-minutes."]}}